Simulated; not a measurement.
{"material": "amorphous Sn₅₄Ge₃₀Ga₁₆ oxide", "family": "amorphous oxide semiconductors", "design": {"base": "Sn", "second": "Ge", "second_percent": 30, "third": "Ga", "third_percent": 16, "fourth": null, "fourth_percent": 0}, "nominal_atomic_percent": {"Ga": 5.48, "Ge": 10.27, "O": 65.75, "Sn": 18.49}, "method": "One cell of this glass, which learned potentials quenched from the melt and DFT then relaxed. One cell's values scatter about the glass's. Springs kept the hot anions from pairing. So fast a quench leaves more disorder than a real glass has, and the composition may really crystallise or unmix. VASP then calculated the cells in r²SCAN+rVV10 at one k-point, without spin. A cell counts as relaxed if no force is over 0.15 eV/Å. A learned potential proposes how the ions follow a strain or a field, and directions in which it slides are pinned. That can leave one cell's modulus a fifth too high. The moduli are Voigt's averages, an upper bound. Neighbours are counted within 1.32 times the cation's usual distance to its three nearest anions, and their means are over the cations. The mean bond length averages each kind of bond's median. The formation energy is from the elements' crystals and molecules, whose runs had their own cutoff and k-meshes, with no correction. The electrons' responses are plain r²SCAN's. The spectrum is of independent electrons on a finer mesh, with the empty bands raised by HSE06's shift. Tauc's line is fitted where α is 30,000 to 200,000 per cm, and no gap is given where it ends well below the cells' lowest transitions. The index is at 633 nm, from ε∞ in a finite field, with that spectrum's dispersion.", "check_against_measurements": {"summary": "Against measurements on dense films and bulk glasses of oxides and oxynitrides, this method's mean error, and its root-mean-square error in a change, were: density 1% low and 5% (45 cases); Young's modulus 18% low and 21% (29 cases); index 1% high and 3% (34 cases); dielectric constant κ 3% low and 37% (76 cases); Tauc gap 13% low and 23% (31 cases, and 1 with no value). Over amorphous materials of all sorts, they were 1% high and 2% for 50 bond lengths, and 1% high and 13% for 53 coordination numbers. No formation energy or thermal conductivity was compared.", "properties": {"density": {"bar": "met", "least_change_taken_as_resolved": "12%"}, "Young's modulus": {"bar": "missed, with an error in a change of 21% (23% among films), against a bar of 11% and 64% for predicting no change", "least_change_taken_as_resolved": "26%"}, "refractive index": {"bar": "missed, with an error in a change of 4.1% among films, against a bar of 3.5% and 19% for predicting no change", "least_change_taken_as_resolved": "7%"}, "dielectric constant κ": {"bar": "missed, with an error in a change of 37% (45% among films), against a bar of 15% and 90% for predicting no change", "least_change_taken_as_resolved": "57%"}, "mean bond length": {"bar": "missed, with an error in a change of 2.7% among films, against a bar of 2% and 22% for predicting no change", "least_change_taken_as_resolved": "4%"}, "mean coordination number": {"bar": "missed, with an error in a change of 13% (15% among films), against a bar of 10% and 69% for predicting no change", "least_change_taken_as_resolved": "17%"}}}, "atoms_in_the_cell": {"Ga": 6, "Ge": 10, "O": 65, "Sn": 18}, "density_g_per_cm3": 5.845, "youngs_modulus_gpa": 117.178, "mean_coordination": 5.324, "mean_bond_length_angstrom": 1.981, "formation_energy_ev_per_atom": -1.763, "static_dielectric_constant": 12.387, "refractive_index": 1.976, "bulk_modulus_gpa": 99.073, "shear_modulus_gpa": 44.969, "electronic_dielectric_constant": 3.754, "hse06_gap_between_levels_at_gamma_ev": 2.887, "failures": [], "structure_from_the_learned_potential": {"cubic_cell_side_angstrom": 10.761, "positions_angstrom": {"Ga": [[6.564, 1.598, 8.444], [3.805, 7.376, 9.295], [0.086, 9.037, 2.515], [10.427, 4.819, 6.114], [1.109, 7.553, 7.016], [4.336, 1.067, 10.532]], "Ge": [[7.578, 9.397, 7.221], [1.413, 6.748, 0.611], [3.324, 2.14, 7.596], [8.423, 2.638, 1.573], [4.378, 0.384, 3.474], [4.504, 3.029, 4.766], [10.215, 10.144, 5.521], [7.371, 3.765, 5.877], [9.839, 0.096, 0.171], [2.296, 8.827, 4.455]], "O": [[4.021, 1.915, 6.004], [3.594, 4.517, 2.23], [2.772, 8.392, 8.095], [10.59, 6.231, 10.393], [8.236, 6.79, 0.607], [7.353, 8.219, 8.845], [6.263, 3.231, 4.46], [3.719, 9.945, 4.715], [8.874, 4.088, 0.34], [1.238, 9.095, 5.825], [1.697, 8.514, 0.092], [3.751, 4.028, 7.97], [8.735, 8.168, 6.716], [10.372, 10.431, 7.248], [10.659, 4.807, 8.001], [8.693, 6.344, 3.132], [0.122, 7.366, 1.859], [8.767, 2.75, 5.212], [9.438, 3.769, 2.596], [2.25, 0.569, 7.888], [3.921, 2.71, 0.512], [6.117, 0.655, 10.392], [3.749, 4.587, 4.858], [4.282, 10.736, 1.82], [8.655, 1.42, 2.998], [8.344, 10.443, 5.659], [1.03, 5.147, 1.533], [2.481, 7.112, 4.428], [5.996, 0.066, 4.124], [9.451, 2.323, 8.108], [8.962, 9.439, 10.373], [0.197, 0.804, 4.835], [2.975, 7.068, 1.594], [5.423, 5.336, 10.477], [2.528, 6.094, 9.956], [1.34, 3.355, 10.117], [1.657, 2.892, 7.412], [1.131, 2.218, 2.393], [6.894, 9.161, 1.44], [8.268, 5.715, 8.777], [1.912, 9.418, 2.853], [0.348, 0.369, 9.711], [6.091, 4.709, 6.777], [8.888, 1.554, 0.217], [5.822, 5.767, 2.466], [10.699, 6.627, 5.79], [4.784, 8.435, 10.47], [4.802, 8.225, 2.935], [6.837, 2.095, 6.606], [7.139, 3.303, 9.058], [4.929, 6.84, 5.169], [7.267, 8.06, 4.14], [0.564, 3.811, 4.969], [4.628, 1.602, 8.669], [9.984, 8.905, 4.192], [3.047, 10.538, 10.474], [0.173, 8.157, 8.535], [5.932, 9.288, 6.642], [3.996, 2.071, 3.399], [4.975, 6.569, 8.131], [7.452, 10.705, 8.412], [2.197, 5.986, 7.115], [8.528, 5.181, 5.848], [6.685, 2.82, 1.665], [10.499, 10.565, 1.707]], "Sn": [[9.206, 7.481, 9.521], [6.323, 5.163, 8.771], [0.365, 1.385, 7.847], [10.489, 2.47, 3.815], [5.31, 4.124, 1.23], [4.128, 5.624, 6.556], [7.525, 1.241, 4.721], [1.72, 9.699, 9.163], [9.187, 3.922, 9.178], [5.537, 8.743, 4.819], [7.063, 7.36, 2.187], [9.721, 5.591, 1.53], [3.947, 6.298, 3.273], [2.083, 3.436, 1.236], [3.451, 9.022, 1.205], [1.843, 4.627, 8.661], [8.931, 7.181, 4.97], [6.768, 9.545, 10.276]]}}, "structure_relaxed_by_dft": {"cubic_cell_side_angstrom": 10.708, "positions_angstrom": {"Ga": [[6.524, 1.587, 8.404], [3.787, 7.357, 9.256], [0.056, 9.032, 2.45], [10.406, 4.806, 6.117], [1.124, 7.499, 6.991], [4.313, 1.064, 10.487]], "Ge": [[7.53, 9.335, 7.208], [1.413, 6.707, 0.608], [3.301, 2.085, 7.526], [8.393, 2.61, 1.565], [4.34, 0.396, 3.443], [4.476, 3.033, 4.712], [10.111, 9.999, 5.561], [7.334, 3.749, 5.848], [9.829, 0.131, 0.086], [2.261, 8.801, 4.422]], "O": [[3.99, 1.892, 5.923], [3.573, 4.496, 2.243], [2.751, 8.355, 8.032], [10.554, 6.169, 10.353], [8.195, 6.767, 0.597], [7.316, 8.166, 8.802], [6.237, 3.239, 4.415], [3.68, 9.916, 4.692], [8.792, 4.082, 0.35], [1.195, 9.065, 5.792], [1.685, 8.472, 0.058], [3.76, 3.985, 7.947], [8.704, 8.128, 6.652], [10.23, 10.245, 7.304], [10.624, 4.791, 7.996], [8.639, 6.28, 3.11], [0.112, 7.343, 1.849], [8.73, 2.742, 5.182], [9.434, 3.723, 2.584], [2.22, 0.516, 7.698], [3.89, 2.725, 0.485], [6.106, 0.678, 10.37], [3.711, 4.584, 4.837], [4.263, 10.696, 1.782], [8.645, 1.37, 2.991], [8.268, 10.386, 5.643], [1.034, 5.12, 1.583], [2.437, 7.086, 4.403], [5.96, 0.065, 4.085], [9.412, 2.321, 7.965], [8.951, 9.38, 10.329], [0.13, 0.908, 5.175], [2.959, 7.048, 1.598], [5.445, 5.328, 10.461], [2.54, 6.049, 9.922], [1.28, 3.36, 10.131], [1.655, 2.875, 7.394], [1.185, 2.159, 2.493], [6.898, 9.148, 1.463], [8.259, 5.661, 8.724], [1.886, 9.42, 2.824], [0.355, 0.441, 9.567], [6.071, 4.697, 6.745], [8.853, 1.579, 0.163], [5.797, 5.733, 2.485], [10.669, 6.606, 5.731], [4.777, 8.421, 10.429], [4.778, 8.196, 2.922], [6.784, 2.075, 6.557], [7.112, 3.278, 9.012], [4.881, 6.829, 5.167], [7.23, 8.013, 4.126], [0.609, 3.794, 4.976], [4.594, 1.54, 8.606], [9.906, 8.892, 4.134], [3.002, 10.507, 10.389], [0.177, 8.062, 8.51], [5.878, 9.252, 6.632], [3.982, 2.088, 3.326], [4.971, 6.547, 8.107], [7.426, 10.655, 8.392], [2.189, 5.929, 7.088], [8.5, 5.162, 5.816], [6.651, 2.778, 1.687], [10.493, 10.582, 1.639]], "Sn": [[9.168, 7.419, 9.476], [6.319, 5.144, 8.741], [0.324, 1.34, 7.493], [10.444, 2.456, 3.849], [5.29, 4.097, 1.246], [4.118, 5.587, 6.548], [7.48, 1.234, 4.688], [1.677, 9.686, 9.065], [9.179, 3.845, 9.151], [5.508, 8.716, 4.801], [7.017, 7.328, 2.172], [9.686, 5.556, 1.529], [3.916, 6.271, 3.274], [2.064, 3.399, 1.285], [3.407, 9.0, 1.178], [1.852, 4.573, 8.651], [8.88, 7.107, 4.932], [6.765, 9.517, 10.245]]}}, "run_times": ["melt and quench on the learned potential PET-MAD-S 1.6 (with VASP's single points, to correct its pressure), 6 runs (99 to 102 atoms): 3,199 to 4,504 s each on 16 vCPUs (AMD EPYC, Intel Xeon).", "r²SCAN+rVV10 relaxation in VASP, 6 runs (99 to 102 atoms): 562 to 4,327 s each on 16 vCPUs (AMD EPYC, Intel Xeon).", "r²SCAN response to a field in VASP, 4 runs (99 to 102 atoms): 1,614 to 3,247 s each on 16 vCPUs (AMD EPYC).", "r²SCAN+rVV10 force constants in VASP, 4 runs (99 to 102 atoms): 1,194 to 3,440 s each on 16 vCPUs (AMD EPYC).", "r²SCAN+rVV10 elastic constants in VASP, 5 runs (99 to 102 atoms): 2,312 to 3,900 s each on 16 vCPUs (AMD EPYC).", "HSE06 levels in VASP, 4 runs (99 to 102 atoms): 378 to 549 s each on 16 vCPUs (AMD EPYC).", "r²SCAN optical spectrum in VASP, 4 runs (99 to 102 atoms): 2,047 to 3,825 s each on 16 vCPUs (AMD EPYC).", "r²SCAN+rVV10 elastic constants in VASP, with no result: 4,092 s on 16 vCPUs (AMD EPYC).", "r²SCAN response to a field in VASP (again, by damped steps, as the Born charges had missed their sum rule) (100 atoms): 6,148 s on 16 vCPUs (AMD EPYC)."]}